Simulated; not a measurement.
{"formula": "MgSiF6", "space_group": "R-3", "property": "relaxed structure and formation energy", "method": {"name": "r²SCAN", "program": "dft", "known_error": "On oxides and halides in our tests, it missed measured formation enthalpies by 0.07 eV per atom and volumes by 1% on average. Its competing phases and elements may have used any of our builds. Put on one zero, their energies agreed within 0.13 meV per atom in nine of ten, but about one magnetic run in fifty ended in another state."}, "notes": ["A learned potential took the relaxation's first steps, and DFT finished it. No distortion of lower symmetry was looked for, except any that an order of spins or orbitals brings, so the crystal may be unstable against one.", "The hull is built from a list of measured and predicted phases of these elements, in the same method. Most of those were relaxed by a learned potential and then loosely by DFT, which in a few left the potential's cell as it was.", "The formation energy is relative to hcp Mg, diamond Si and F₂ molecules.", "Our list of phases has no other structure of this formula, so none was compared.", "The gap of a halide in r²SCAN is typically 25 to 35% too narrow, by our tests."], "values": {"formation_energy_eV_per_atom": -3.611, "energy_above_hull_meV_per_atom": 0, "cohesive_energy_eV_per_atom": 5.07, "band_gap_eV": 8.95, "gap_is_direct": true, "least_direct_gap_eV": 8.95, "density_g_per_cm3": 3.08, "volume_Å3_per_atom": 11.22, "magnetic_order": "none", "dimensions_of_bonding": 3, "is_polar": false, "nearest_neighbours_Å": {"Si–F": 1.69, "Mg–F": 1.98}, "neighbours": {"Mg": "6 F at 1.98 Å [MgF₆ octahedron]", "Si": "6 F at 1.69 Å [SiF₆ octahedron]", "F": "1 Si at 1.69 Å and 1 Mg at 1.98 Å"}, "shortest_distances_of_other_pairs_Å": {"Mg–Si": 3.56}, "lowest_mixture_of_other_formulas": [{"formula": "SiF4", "space_group": "I-43m", "share_of_atoms": 0.625, "formation_energy_eV_per_atom": -3.381, "structure_is_from": "the Materials Project"}, {"formula": "MgF2", "space_group": "P4_2/mnm", "share_of_atoms": 0.375, "formation_energy_eV_per_atom": -3.835, "structure_is_from": "the Materials Project"}], "energy_above_that_mixture_meV_per_atom": -60}, "structure": {"cell": {"a": 4.945, "c": 12.714}, "sites": [["Mg", "3a", 0, 0, 0], ["Si", "3b", 0, 0, 0.5], ["F", "18f", 0.0287, 0.4235, 0.2434]], "relaxed_in": "r²SCAN", "before_relaxation": {"source": "a calculated one, made by putting other elements into a structure from the Materials Project or the Crystallography Open Database and relaxing it with the learned potential PET-OMat", "space_group": "R-3", "cell": {"a": 5.116, "c": 12.85}, "sites": [["Mg", "3a", 0, 0, 0], ["Si", "3b", 0, 0, 0.5], ["F", "18f", 0.0283, 0.444, 0.2435]]}}, "notes_on_the_results": {"notes": ["Through its 6 F, Mg shares corners with 6 Si. Through its 6 F, Si shares corners with 6 Mg.", "The relaxed crystal is itself among the listed phases, one built by analogy with a form of MgSnF₆.", "No moments survive from a start with parallel spins.", "The band gap is direct, at Γ."]}, "run_times": {"relaxation_and_ground_state": ["r²SCAN single point, 2 runs (8 atoms): 4 s (100 k-points, spin-polarised) and 6 s (432 k-points) on 4 vCPUs (AMD EPYC).", "r²SCAN relaxation (8 atoms, 100 k-points, 5 steps): 4 s on 4 vCPUs (AMD EPYC).", "r²SCAN single point with band energies, 2 runs (8 atoms, 100 k-points): 4 s (bands at 3 k-points) and 8 s (bands at 145 k-points) on 4 vCPUs (AMD EPYC).", "Together these used 1.7 vCPU-minutes."]}}